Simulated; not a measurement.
{"formula": "NbCo", "space_group": "R-3m", "property": "magnetic ground state among collinear orders", "method": {"name": "r²SCAN", "program": "dft", "known_error": "On metals of V to Ni other than oxides and halides in our tests, it told rightly whether a magnet has a net moment or is an antiferromagnet in 82 of 96, made strong magnets' net moments 14% too large on average, and gave moments to 13 of 22 that have no magnetic order. Its competing phases and elements may have used any of our builds. Put on one zero, their energies agreed within 0.13 meV per atom in nine of ten, but about one magnetic run in fifty ended in another state."}, "notes": ["The moments are spins alone, and a site's is that within a sphere whose radius is about 0.4 of its atom's shortest bond.", "A label such as Nb1 counts that element's sites, in the structure's order.", "Moments that are too large can reverse the polarisation's sign, as they do in iron.", "r²SCAN puts the magnetic metals Cr, Fe and Co too low in energy beside many of their compounds, so one that has been made can seem unstable, most of all where that element is among its competing phases.", "In our tests r²SCAN made most magnetic metals' net moments too large, a few by over half. A weak moment can be several times too large, and even a large one may not be real."], "caution": "Some of these results are doubtful; see the notes after them.", "values": {"magnetic_order": "ferrimagnetic", "kind_of_order_is_decided_in_this_method": false, "net_moment_μB_per_formula_unit": 0.23, "magnetisation_T": 0.094, "site_moments_μB": {"Nb1": 0.05, "Nb3": 0.12, "Nb6": -0.03, "Co1": 1.85, "Co2": [0.98, -1.14], "Co3": [1.44, -1.04]}, "spin_polarisation_at_fermi_level_percent": -4, "list_of_orders": [{"order": "parallel spins", "energy_meV_per_magnetic_atom": 0}, {"order": "spins opposed in none of the Co2–Co2 pairs at 2.39 Å, all at 4.46 Å and half of the Co2–Co3 pairs at 4.78 Å", "energy_meV_per_magnetic_atom": 1.7}, {"order": "spins opposed in none of the Co2–Co2 pairs at 2.39 Å, all at 4.46 Å and all of the Co2–Co3 pairs at 4.78 Å", "energy_meV_per_magnetic_atom": 2.3}, {"order": "the ground state's order (spins opposed in 2/3 of the Co2–Co2 pairs at 2.39 Å, 2/3 at 4.46 Å and all of the Co2–Co3 pairs at 4.78 Å)", "energy_meV_per_magnetic_atom": 29}]}, "structure": {"cell": {"a": 4.932, "c": 52.251}, "sites": [["Nb", "3a", 0, 0, 0], ["Nb", "6c", 0, 0, 0.0838], ["Nb", "6c", 0, 0, 0.1729], ["Nb", "6c", 0, 0, 0.2246], ["Nb", "6c", 0, 0, 0.2739], ["Nb", "6c", 0, 0, 0.3263], ["Nb", "6c", 0, 0, 0.4179], ["Co", "3b", 0, 0, 0.5], ["Co", "18h", 0.1626, 0.8374, 0.6272], ["Co", "18h", 0.1668, 0.8332, 0.1294]], "relaxed_in": "r²SCAN", "starting_structure": "a guess, made by putting other elements into another crystal's structure, and relaxing or resizing it with learned potentials"}, "ground_state": {"method": "r²SCAN", "program": "dft", "energy_above_hull_meV_per_atom": 53}, "notes_on_the_results": {"notes": ["By their coarse meshes of k-points, the list's energies can be several meV off.", "The polarisation is averaged over about 0.1 eV, and is negative since it favours the minority spin.", "The crystal lies 53 meV per atom above another structure of this formula, one built by analogy with a form of NbRh, in space group Pm-3m.", "The magnetic order is undecided, since the lowest states are too close to rank with confidence. One of them has a net moment of 1.3 μB per formula unit, and the values are for another. Spins are opposed in 2/3 of the Co2–Co2 pairs at 2.41 Å and in 1/3 of the Co1–Co3 pairs at 2.41 Å.", "This is the lowest state found from 73 collinear starts. The list's distances and energies, per Co, are from rougher runs with fewer k-points, on the structure relaxed from parallel spins. With the two compared states relaxed and with the full k-points, this state lies 1.0 meV per Co below parallel spins. The list leaves out further states, from +3.4 up.", "In its magnetic order, a distortion strains the crystal by up to 2.2% and shifts atoms by up to 0.09 Å, which is averaged out in the structure that is given."]}}